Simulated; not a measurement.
{"formula": "PdBr2", "space_group": "C2/c", "property": "band gap", "method": {"name": "HSE06, without phonons or spin–orbit coupling, but for the values that name the coupling", "program": "dft", "known_error": "In our tests on nine compounds of Pd, Pt or Ir without moments, none an oxide, fluoride or chloride, HSE06 missed the measured gap by 0.3 eV on average, either way."}, "notes": ["HSE06's band edges were sought on its k-mesh, at points where the ground state's bands lie at or near their edges, and where its own levels pointed to a narrower gap. So a place that symmetry doesn't fix is usually taken from those bands, and is only rough.", "Coordinates of k are in the reciprocal axes of the conventional cell.", "The remaining notes are on the crystal's structure and ground state.", "A real form can lie above another if it is made at high pressure or temperature. DFT can also misrank two forms, as r²SCAN puts rutile above anatase, and hcp Co above bcc."], "structure": {"cell": {"a": 12.845, "b": 3.918, "c": 6.519, "beta": 101.43}, "sites": [["Pd", "4a", 0, 0, 0], ["Br", "8f", 0.1327, 0.188, 0.3019]], "relaxed_in": "r²SCAN+rVV10", "starting_structure": "a measured one from the Crystallography Open Database"}, "values": {"band_gap_eV": 1.85, "gap_type": "indirect", "valence_top_at": "Γ", "conduction_bottom_at": "near k = (0.85, 0.02, −0.53)", "least_direct_gap_eV": 2.32, "least_direct_gap_at": "near k = (0.72, 0.02, −0.45)", "band_gap_with_spin_orbit_eV": 1.84}, "ground_state": {"method": "r²SCAN+rVV10", "program": "dft", "energy_above_hull_meV_per_atom": 21, "band_gap_eV": 0.76, "magnetic_order": "none"}, "notes_on_the_results": {"notes": ["The gap with spin–orbit coupling is HSE06's, less the 0.01 eV that the coupling takes from the gap in r²SCAN on this structure.", "The remaining notes are on the crystal's structure and ground state.", "The crystal lies 21 meV per atom above another structure of this formula, one built by analogy with a form of PdI₂, in space group P2_1/c."]}, "run_times": {"this_property": ["HSE06 single point with band energies (6 atoms, 96 k-points, bands at 7 k-points): 20 s on 16 vCPUs (AMD EPYC).", "r²SCAN single point, 2 runs (6 atoms): 5 s (72 k-points) and 10 s (240 k-points) on 4 vCPUs (AMD EPYC).", "r²SCAN single point with band energies (6 atoms, 128 k-points, bands at 226 k-points): 7 s on 16 vCPUs (AMD EPYC).", "r²SCAN single point with band energies, 2 runs (6 atoms, 128 k-points): 9 s (bands at 40 k-points) and 9 s (bands at 15 k-points) on 4 vCPUs (AMD EPYC).", "r²SCAN+SOC single point with band energies (6 atoms, 96 k-points, with a search for the band edges over many further k-points): 11 s on 16 vCPUs (AMD EPYC).", "Together these used 12 vCPU-minutes.", "Of these, the runs added for a study of the band edges with spin–orbit coupling (methods run: r²SCAN, r²SCAN+SOC) used 7.0 vCPU-minutes.", "A calculation may also rest on runs that weren't added for it."]}}